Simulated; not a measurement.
{"formula": "SrRu2P2", "space_group": "I4/mmm", "property": "surface energy and work function", "of": {"face": "(1 0 1)", "termination": "P, with Ru at 0.38 Å beneath it as cut"}, "method": {"name": "r²SCAN on a slab", "program": "dft", "known_error": "In our r²SCAN tests, work functions were 0.2 eV too low on average and up to 0.7 (37 faces of 16 crystals), and five elements' mean surface energies within 21% of measurement; compounds' are untested."}, "notes": ["Those differ slightly, which adds to the error of any difference between the runs, and can by itself fail a check.", "The surface stress is rough: in our test on one face of a metal, it went from 0.8 to 1.9 N/m with the mesh and the thickness.", "The cut breaks 16.5 Sr–P (3.32 Å), 8.3 Ru–P (2.31 Å) and 8.3 Ru–Ru (2.85 Å) bonds per nm², for the two new faces together.", "The slab is bare and stoichiometric. A learned potential (PET-OMat) chose its cut and starting positions, from which r²SCAN relaxed it. A reconstruction may have been missed, and no other thickness was tried."], "values": {"surface_energy_J_per_m2": 1.56, "work_function_eV": 4.43, "tensile_surface_stress_averaged_over_directions_N_per_m": 1.3, "outer_atoms_move_out_from_slab_middle_A": {"P": -0.02}}, "structure": {"cell": {"a": 4.032, "c": 11.32}, "sites": [["Sr", "2a", 0, 0, 0], ["Ru", "4d", 0, 0.5, 0.25], ["P", "4e", 0, 0, 0.3497]], "relaxed_in": "r²SCAN", "starting_structure": "a calculated one from the Materials Project", "slab": {"atoms": 20, "thickness_A": 15.2, "surface_cell": {"a": 4.03, "b": 6.34, "gamma": 108.5}}}, "ground_state": {"method": "r²SCAN", "program": "dft", "energy_above_hull_meV_per_atom": 0, "magnetic_order": "none"}, "run_times": {"this_property": ["The learned potential PET-OMat, first guess at the structure, which DFT may not use (5 atoms): 11 s on 4 vCPUs (Intel Xeon).", "The learned potential PET-OMat, screening and relaxations of candidate slabs, 3 runs (at most 112 atoms): from 35 s (1 face) to 88 s (12 faces) on 16 vCPUs (AMD EPYC), summing to 2.8 min.", "r²SCAN relaxation in a fixed cell, 3 runs (cell with vacuum): from 27 s (20 atoms, 81 k-points, 5 steps) to 45 s (30 atoms, 45 k-points, 5 steps) on 16 vCPUs (AMD EPYC), summing to 1.8 min.", "r²SCAN single point (30 atoms, 100 k-points, cell with vacuum): 62 s on 16 vCPUs (AMD EPYC).", "r²SCAN single point, 3 runs: from 18 s (10 atoms, 1,200 k-points) to 72 s (30 atoms, 98 k-points, cell with vacuum) on 16 vCPUs (AMD EPYC), summing to 2.0 min.", "r²SCAN single point, 2 runs (5 atoms): 52 s (2,352 k-points) and 53 s (3,528 k-points) on 4 vCPUs (AMD EPYC).", "Together these used 2.2 vCPU-hours.", "These runs were for 3 cuts of its faces together."]}}